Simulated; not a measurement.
{"formula": "Hf6Zr2Fe", "space_group": "P-62m", "property": "magnetocrystalline anisotropy and orbital moments", "method": {"name": "r²SCAN with spin–orbit coupling, in the projected form, by second variation, summed by tetrahedra", "program": "dft", "known_error": "On 20 ferromagnetic metals in our tests, given their measured structures and orders, it had the measured easy direction for 16 and the anisotropy constant within a factor of two for 10, but another order can reverse its sign. r²SCAN has no unique form for spins that can tilt. On 60 random magnets with small cells, in the DFT code but with smearing, older PAW data and coarser k-meshes, the spin–orbit part in its multicollinear form, which we trust less, differed from the projected form's by a median of 21%, and had the other sign for 6. In the projected form, second variation came within 10% of self-consistent runs for 56 of the 58 of those that had both."}, "notes": ["With so heavy an element, second variation can be a third off a self-consistent result.", "The anisotropy is for 0 K, and includes the dipolar energy. We haven't tested the orbital moments against measurements.", "An element's sites are numbered as they come in the structure.", "The remaining notes are on the crystal's structure and ground state.", "r²SCAN puts the magnetic metals Cr, Fe and Co too low in energy beside many of their compounds, so one that has been made can seem unstable, most of all where that element is among its competing phases.", "r²SCAN can give a metal moments that are too large, or that the real one lacks, and can choose the wrong order."], "values": {"anisotropy_constant_MJ_per_m3": 0.17, "anisotropy_energy_meV_per_magnetic_atom": 0.21, "easy_axis": "[120]", "hard_axis": "c", "direction_is_clear_of_the_k_point_error": true, "orbital_moments_μB": {"spins along [120]": {"Hf1": -0.015, "Hf2": -0.006, "Fe": 0.04}, "spins along a": {"Hf1": -0.014, "Hf2": -0.007, "Fe": 0.038}}}, "structure": {"cell": {"a": 8.245, "c": 3.254}, "sites": [["Hf", "3f", 0.2452, 0, 0], ["Hf", "3g", 0.62, 0, 0.5], ["Zr", "2c", "1/3", "2/3", 0], ["Fe", "1b", 0, 0, 0.5]], "relaxed_in": "r²SCAN", "starting_structure": "a calculated one from the Alexandria database"}, "ground_state": {"method": "r²SCAN", "program": "dft", "energy_above_hull_meV_per_atom": 102, "magnetic_order": "antiferromagnetic"}, "notes_on_the_results": {"notes": ["In the calculated order, spins are parallel out to 6.51 Å, and opposed in 2/3 of the Fe–Fe pairs at 8.24 Å and in 2/3 at 8.86 Å. The real crystal's pattern can be another.", "Spin–orbit coupling is added to the collinear state by second variation. In r²SCAN the spin moments within atomic spheres are Hf1 ±0.10, Fe ±1.15 μB.", "The easiest direction is [120]. Spins along a cost 0.206 meV per magnetic atom more, and along c, the hardest, 0.360. The barrier between the first two is K = 0.172 MJ/m³, to within about 0.025 from the k-points and how they are summed. The order has less symmetry than the crystal, and this is for the domain whose spins are reversed by the shortest step along [110] and kept by that along a.", "In meV per magnetic atom, the energy along a less that along [120] is made of +0.185 from spin–orbit coupling in second variation with smearing, +0.021 from removing the smearing and +0.000 from the dipolar fields between the atoms (without a sample's shape). Half the change in each element's spin–orbit energy is Hf +0.160, Zr −0.056, Fe +0.049. That splits what two elements cause together equally between them, and would add up to the first part if second order were exact.", "Orbital moments are means over a site's atoms, projected on orthogonalised (Löwdin) atomic orbitals, in second variation, and positive where parallel to the atom's spin.", "The dipolar part is summed over the spin density of the run without spin–orbit coupling. It leaves out each atom's field on itself, taking an atom to be all the points that lie nearest to it.", "In its projected form, r²SCAN sees the spin density only along the direction that is being tested, so a tilt of the spins away from that direction has no exchange field.", "The finest k-mesh has 3,240 points. The directions' energies are summed on it by tetrahedra, which have no smearing but converge more slowly with the k-mesh. The density, the spin and orbital moments and the elements' shares have a Gaussian smearing of 0.1 eV. The PAW data and the cutoff, of 561 eV, are the defaults of the DFT code."]}, "run_times": {"this_property": ["r²SCAN single point (18 atoms, 120 k-points, spin-polarised): 53 s on 16 vCPUs (Intel Xeon).", "NumPy and SciPy, dipolar sum over the spin density: 7 s on 16 vCPUs (Intel Xeon).", "r²SCAN single point with force-theorem magnetic anisotropy, continued from the converged state, 2 runs (18 atoms, 120 k-points, spin-polarised): 11 min (960-point k-mesh for the non-self-consistent bands) and 24 min (3,240-point k-mesh for the non-self-consistent bands) on 16 vCPUs (Intel Xeon).", "Together these used 9.6 vCPU-hours."]}}